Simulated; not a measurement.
{"formula": "Sr2MgCl6", "space_group": "P2_1/c", "property": "electric field gradients and quadrupole couplings", "method": {"name": "r²SCAN+rVV10", "program": "dft", "known_error": "In our tests on 74 crystals, 83 quadrupole couplings of various elements lay typically 10% from the measured ones, and within 25% four times in five, though small ones can be far off."}, "notes": ["The gradients are for atoms at rest. Vzz is the tensor's principal value of largest size. A coupling is the size of eQVzz/h, for the isotope's tabulated quadrupole moment Q (Stone, IAEA, INDC(NDS)-0833, 2021). A site's number counts its element's sites in the structure's order.", "The remaining notes are on the crystal's structure and ground state.", "The gap of a halide in r²SCAN+rVV10 is typically 25 to 35% too narrow, by our tests."], "caution": "Some of these results are doubtful; see the notes after them.", "structure": {"cell": {"a": 6.453, "b": 7.515, "c": 11.106, "beta": 123.74}, "sites": [["Sr", "4e", 0.2831, 0.107, 0.745], ["Mg", "2a", 0, 0, 0], ["Cl", "4e", 0.1397, 0.0299, 0.2536], ["Cl", "4e", 0.214, 0.701, 0.056], ["Cl", "4e", 0.3764, 0.1656, 0.0548]], "relaxed_in": "r²SCAN+rVV10", "starting_structure": "a calculated one from the Alexandria database"}, "values": {"sites": {"Sr": {"Vzz_1e21_V_per_m2": -3.06, "asymmetry": 0.3, "isotope": "87Sr", "quadrupole_coupling_size_MHz": 22.6, "highest_NQR_line_MHz": 3.73}, "Mg": {"Vzz_1e21_V_per_m2": 0.66, "asymmetry": 0.97, "isotope": "25Mg", "quadrupole_coupling_size_MHz": 3.19, "highest_NQR_line_MHz": 0.848}, "Cl1": {"Vzz_1e21_V_per_m2": -2.95, "asymmetry": 0.89, "Vzz_axis": "at 82° to its shortest bond (to Mg)", "isotope": "35Cl", "quadrupole_coupling_size_MHz": 5.83, "highest_NQR_line_MHz": 3.27}, "Cl2": {"Vzz_1e21_V_per_m2": -5.67, "asymmetry": 0.46, "Vzz_axis": "at 73° to its shortest bond (to Mg)", "isotope": "35Cl", "quadrupole_coupling_size_MHz": 11.2, "highest_NQR_line_MHz": 5.79}, "Cl3": {"Vzz_1e21_V_per_m2": -1.73, "asymmetry": 0.61, "Vzz_axis": "at 85° to its shortest bond (to Mg)", "isotope": "35Cl", "quadrupole_coupling_size_MHz": 3.41, "highest_NQR_line_MHz": 1.81}}}, "ground_state": {"method": "r²SCAN+rVV10", "program": "dft", "energy_above_hull_meV_per_atom": 2, "magnetic_order": "none"}, "notes_on_the_results": {"notes": ["By Löwdin's projections, Cl1's p orbital along the axis of Vzz holds 1.88 electrons, and the two across it 1.85 each on average; Cl2's p orbital along the axis of Vzz holds 1.90 electrons, and the two across it 1.84 each on average; Cl3's p orbital along the axis of Vzz holds 1.86 electrons, and the two across it 1.85 each on average. These counts move charge from anions to cations, so they compare only between sites with like neighbours, and to about 0.03 electron. In our tests an imbalance of under 0.2 electron followed the gradient poorly.", "Where the asymmetry is near 1, Vzz's sign and axis say little."]}, "run_times": {"this_property": ["r²SCAN+rVV10 single point with electric field gradients (18 atoms, 96 k-points): 13 s on 16 vCPUs (Intel Xeon).", "r²SCAN+rVV10 single point (18 atoms, 96 k-points): 19 s on 16 vCPUs (Intel Xeon).", "Together these used 8.5 vCPU-minutes."]}}